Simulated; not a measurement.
{"subject": "A step of wet etching: the Si–Ge bond of SiH(GeH₃)(OH)–GeH₃, attacked in water by HF with H₃O⁺, with 3 further water molecules", "context": "The cluster is a free molecule that stands for one site of SiGe, with no lattice to hold it. The etchant is met in acidified HF. Clusters and etchants are crossed systematically, so this needn't be a workable etch, and one step's rate isn't a film's etch rate.", "cluster_smiles": "O[SiH:1]([GeH3])[GeH3:2]", "etchant_smiles": "[FH:3].[OH3+]", "numbered_atoms": "1 is the centre, 2 leaves it, and 3 or an atom like it attacks. Protons on N, O, S and halogens are free to move, so the names are of the starting forms.", "total_charge": 1, "method": {"search": "A learned potential (OrbMol-v2), with a correction for the solvent that we fitted to DFT, searched at random for the complexes, intermediates and saddles, with protons passing directly or by way of the other molecules. It kept only paths on which the named etchant breaks the named bond, though a water may bind the centre too, and which leave the cluster's other bonds whole. So an attack by another of the molecules, on another bond or on a capping group may be faster. Most of that search ran on a quicker network that we taught to copy the potential, which then refined the lowest. All structures are closed shells, so no path by way of radicals, or of the solid's own electrons and holes, was searched.", "structures_and_vibrations": "B3LYP-D4 in PySCF, in a C-PCM continuum of water with SMD's radii (but at least 2 Å for metals), then converged the lowest candidates, followed each saddle downhill to both its ends by relaxations in short steps, and gave the vibrations, by differences of its forces. Its basis is def2-SVP on H to F, and def2-TZVP on heavier atoms without the main groups' f functions, with diffuse functions on N, chalcogens and halogens. Every structure, vibration and energy here is from DFT or beyond. ", "energies": "Final energies are single points by PySCF, in the def2-TZVPD basis with density fitting, in SMD's continuum of water at 25 °C, with SMD18's radii for Br and I and at least 2 Å for each metal. Elements past Kr have def2's scalar-relativistic core potentials, and there is no other relativity, no spin–orbit coupling and no counterpoise correction. The second continuum is C-PCM, with 1.2 times the van der Waals radii (1.32 Å for H, and at least 2.4 Å for metals) and no surface tensions. The values in a vacuum are on the same structures. There most ions with two or more negative charges don't bind their last electrons, which only the basis holds in. CCSD(T) is a composite estimate of its basis limit in a vacuum, with ωB97M-V's solvation energy added: Hartree–Fock in quadruple zeta, MP2's correlation extrapolated from triple and quadruple zeta (both by PySCF), and Psi4's DLPNO-CCSD(T) less its local MP2 in triple zeta, with its normal cut-offs, but for a tight one on pairs and looser ones on triples. The bases are jun-cc-pV(n+d)Z for H, B to F and Al to Cl, cc-pwCVnZ for the d block, and aug-cc-pwCVnZ less its highest diffuse shell for the heavier p block, with core potentials from Cu on. The d block's outer cores and the heavier p block's d shells are correlated, and other cores are frozen. On 14 small reactions of ours, the local approximation was 0.014 eV (0.6% of their mean size) from canonical CCSD(T) on average, and at most 0.04 eV (3%), and bound every complex a little too weakly.", "charges_and_bond_orders": "Charges, Wiberg's bond orders (both in intrinsic atomic orbitals) and frontier levels are ωB97M-V's in SMD. Atoms are numbered by their lines in that point's own structure, and angles are in degrees.", "free_energies": "A free energy adds to each method's energy the zero-point and thermal terms of a rigid rotor and harmonic oscillator, with Grimme's free-rotor entropy for soft modes, at 1 mol/L. Each state is the lowest arrangement that was found for it, with no symmetry number or entropy of conformers, so values are for one bond. Changes of conformer and of hydrogen bonds, the moves of protons away from an intermediate's centre or within the reactants' and products' complexes, and a metal's uptake of water are all taken to be fast.", "barriers_and_rates": "The barrier is the largest rise in free energy along the path, from the separate reactants, their complex, or any intermediate that is reached before that rise's top. B3LYP-D4, with estimated thermal terms, judges which minima off the path are so reached. But where such a minimum seemed deep enough to raise the barrier, and its way in lay within about 30 kJ/mol of that top, ωB97M-V at 25 °C settles it for all methods. Every method's barrier is along the path that is lowest by ωB97M-V, which needn't be its own lowest. Rates are Eyring's, with no tunnelling or recrossing. The continuum is that of pure water at 25 °C at every temperature, which is a rough stand-in for a hot or concentrated bath, and its own entropy is counted in the energy. Bringing molecules together costs a gas's entropy here, so a barrier from the separate reactants probably grows too fast with temperature, by roughly 15 kJ/mol in 100 K, and these rates give no reliable activation energy."}, "known_errors": "These calculations missed their check against measurements, in every method. On 31 measured rates of molecules in water, ωB97M-V's barriers are 13 kJ/mol (17%) off on average, which is over a hundredfold in rate. It orders 49 of 53 clearly different pairs of molecules' rates rightly, but its differences are about as far off as the measured ones are large. Against 19 etch rates of Si, Ge and their compounds, each taken as one site's barrier, it's 27 kJ/mol (30%) off, and orders only 16 of 21 clear pairs rightly, so it doesn't predict selectivities. Its 22 activation energies are 30 kJ/mol (51%) too low on average. No molecule tested an oxidation, fluoride's attack on Si, or any bond of Si or Ge but Si–O, and nothing tested HfO₂, ZrO₂, a low-k film or any III–V compound but AlN. For bonds of Ge, ωB97M-V rightly makes SiGe slower than Si in TMAH, but with a barrier 40 kJ/mol (46%) too high. That of Ge in H₂O₂ is 57 (83%) too high, which wrongly makes it slower than Si there, though it really etches far faster. In our own tests, three new searches in place of the one, with an earlier and less thorough way of following them up, moved 102 barriers by 4 kJ/mol (6%) on average, 13 of them by over 10, and by at most 26. Converging and vibrating the structures again in a triple-zeta basis on every atom moved 21 smaller cases' barriers by 1.2 kJ/mol (1.4%) on average, and by at most 4. The forces leave out the grid's response. Adding it, on a finer grid, moved 34 structures' free energies by 0.3 kJ/mol on average (0.4% of a typical barrier), and by at most 3.", "separate_reactants": {"about": "The zero of every level is the cluster alone at 1 mol/L, and the etchant together with its waters at 1 mol/L, each in the continuum. That leaves out the coming together of HF and H₃O⁺ from a dilute bath, whose free energy is +21 kJ/mol by ωB97M-V at 1 mol/L, from three waters round each.", "cluster": {"centre": "Si2", "centre's_charge": 0.78, "centre's_neighbours": [{"atoms": "Si2–Ge4", "group": "GeH₃, which leaves", "length_ang": 2.397, "bond_order": 0.95, "charge": 0.18}, {"atoms": "Si2–O1", "group": "OH", "length_ang": 1.675, "bond_order": 0.74, "charge": -0.91, "hydrogen_bonds_accepted": 0, "angle_from_the_leaving_atom": 111}, {"atoms": "Si2–Ge3", "group": "GeH₃", "length_ang": 2.397, "bond_order": 0.95, "charge": 0.18, "angle_from_the_leaving_atom": 110}, {"atoms": "Si2–H6", "group": "H", "length_ang": 1.485, "bond_order": 0.93, "charge": -0.14, "angle_from_the_leaving_atom": 110}], "highest_filled_eV": -9.087, "lowest_empty_eV": 0.9}, "etchant_with_its_waters": {"molecules": "HF + H₃O⁺ + 3 H₂O", "highest_filled_eV": -12.274, "imaginary_modes_counted_as_real_per_cm": ["30i"]}}, "mechanism": "associative: the centre takes a new group, and the bond breaks afterwards", "lowest_path_found": [{"point": "the reactants' complex", "molecules": "Ge₂SiH₈O + HF + H₃O⁺ + 3 H₂O", "free_energy_at_25_C_kJ_per_mol": {"ωB97M-V": 21.1, "PBE0-D3(BJ)": 16.9, "r²SCAN-D4": 22.1, "LC-ωPBE-D3(BJ)": 20.0, "ωB97M-V in C-PCM": 31.9}, "energy_without_thermal_terms_by_ωB97M-V_kJ_per_mol": -41.3, "centre": "Si2", "centre's_charge": 0.74, "centre's_neighbours": [{"atoms": "Si2–Ge4", "group": "GeH₃, which leaves", "length_ang": 2.394, "bond_order": 0.97, "charge": 0.21}, {"atoms": "Si2–O1", "group": "OH", "length_ang": 1.688, "bond_order": 0.71, "charge": -0.86, "hydrogen_bonds_accepted": 1, "angle_from_the_leaving_atom": 109}, {"atoms": "Si2–Ge3", "group": "GeH₃", "length_ang": 2.397, "bond_order": 0.95, "charge": 0.19, "angle_from_the_leaving_atom": 111}, {"atoms": "Si2–H11", "group": "H", "length_ang": 1.484, "bond_order": 0.93, "charge": -0.13, "angle_from_the_leaving_atom": 112}]}, {"point": "saddle 1", "what": "Between the two ends of its descents, Si2–F5 forms, H18 moves from O6 to O8 and H19 moves from F5 to O6.", "unstable_mode_per_cm": "169i", "that_mode_mostly_changes": ["Si2–F5", "O6–H19", "F5–H19"], "free_energy_at_25_C_kJ_per_mol": {"ωB97M-V": 41.0, "PBE0-D3(BJ)": 49.6, "r²SCAN-D4": 49.8, "LC-ωPBE-D3(BJ)": 43.0, "ωB97M-V in C-PCM": 40.5}, "energy_without_thermal_terms_by_ωB97M-V_kJ_per_mol": -14.2, "centre": "Si2", "centre's_charge": 0.67, "centre's_neighbours": [{"atoms": "Si2–Ge4", "group": "GeH₃, which leaves", "length_ang": 2.391, "bond_order": 0.97, "charge": 0.23}, {"atoms": "Si2–O1", "group": "OH₂", "length_ang": 1.826, "bond_order": 0.51, "charge": -0.71, "hydrogen_bonds_accepted": 0, "angle_from_the_leaving_atom": 100}, {"atoms": "Si2–Ge3", "group": "GeH₃", "length_ang": 2.384, "bond_order": 0.98, "charge": 0.26, "angle_from_the_leaving_atom": 118}, {"atoms": "Si2–F5", "group": "FH", "length_ang": 2.314, "bond_order": 0.16, "charge": -0.57, "hydrogen_bonds_accepted": 0, "angle_from_the_leaving_atom": 82}, {"atoms": "Si2–H11", "group": "H", "length_ang": 1.472, "bond_order": 0.94, "charge": -0.12, "angle_from_the_leaving_atom": 118}], "other_changing_bonds": [{"atoms": "F5–H19", "length_ang": 1.124, "bond_order": 0.42}, {"atoms": "O6–H19", "length_ang": 1.23, "bond_order": 0.4}]}, {"point": "intermediate 1", "what": "an adduct", "molecules": "Ge₂SiH₉OF + H₃O⁺ + 3 H₂O", "free_energy_at_25_C_kJ_per_mol": {"ωB97M-V": 15.0, "PBE0-D3(BJ)": 26.7, "r²SCAN-D4": 26.7, "LC-ωPBE-D3(BJ)": 21.6, "ωB97M-V in C-PCM": 20.8}, "energy_without_thermal_terms_by_ωB97M-V_kJ_per_mol": -52.0, "centre": "Si2", "centre's_charge": 0.76, "centre's_neighbours": [{"atoms": "Si2–Ge4", "group": "GeH₃, which leaves", "length_ang": 2.394, "bond_order": 0.97, "charge": 0.21}, {"atoms": "Si2–O1", "group": "OH₂", "length_ang": 2.448, "bond_order": 0.17, "charge": -0.75, "hydrogen_bonds_accepted": 0, "angle_from_the_leaving_atom": 82}, {"atoms": "Si2–Ge3", "group": "GeH₃", "length_ang": 2.394, "bond_order": 0.97, "charge": 0.21, "angle_from_the_leaving_atom": 125}, {"atoms": "Si2–F5", "group": "F", "length_ang": 1.707, "bond_order": 0.5, "charge": -0.61, "hydrogen_bonds_accepted": 1, "angle_from_the_leaving_atom": 98}, {"atoms": "Si2–H11", "group": "H", "length_ang": 1.479, "bond_order": 0.93, "charge": -0.14, "angle_from_the_leaving_atom": 114}]}, {"point": "saddle 2", "what": "Between the two ends of its descents, Si2–Ge4 breaks, H10 moves from O1 to O6 and H20 moves from O9 to Ge4.", "unstable_mode_per_cm": "101i", "that_mode_mostly_changes": ["Ge4–H20", "Si2–Ge4"], "free_energy_at_25_C_kJ_per_mol": {"ωB97M-V": 90.5, "PBE0-D3(BJ)": 97.8, "r²SCAN-D4": 93.5, "LC-ωPBE-D3(BJ)": 110.3, "ωB97M-V in C-PCM": 117.0}, "energy_without_thermal_terms_by_ωB97M-V_kJ_per_mol": 21.4, "centre": "Si2", "centre's_charge": 1.2, "centre's_neighbours": [{"atoms": "Si2–Ge4", "group": "GeH₃, which leaves", "length_ang": 3.034, "bond_order": 0.3, "charge": -0.31}, {"atoms": "Si2–O1", "group": "OH", "length_ang": 1.683, "bond_order": 0.68, "charge": -0.83, "hydrogen_bonds_accepted": 1, "angle_from_the_leaving_atom": 91}, {"atoms": "Si2–Ge3", "group": "GeH₃", "length_ang": 2.382, "bond_order": 0.94, "charge": 0.17, "angle_from_the_leaving_atom": 84}, {"atoms": "Si2–F5", "group": "F", "length_ang": 1.668, "bond_order": 0.53, "charge": -0.62, "hydrogen_bonds_accepted": 0, "angle_from_the_leaving_atom": 169}, {"atoms": "Si2–H11", "group": "H", "length_ang": 1.476, "bond_order": 0.87, "charge": -0.17, "angle_from_the_leaving_atom": 70}], "other_changing_bonds": [{"atoms": "O1–H10", "length_ang": 1.457, "bond_order": 0.22}, {"atoms": "Ge4–H20", "length_ang": 2.438, "bond_order": 0.08}, {"atoms": "O6–H10", "length_ang": 1.052, "bond_order": 0.6}]}, {"point": "the products' complex", "molecules": "GeSiH₅OF + GeH₄ + H₃O⁺ + 3 H₂O", "free_energy_at_25_C_kJ_per_mol": {"ωB97M-V": -88.9, "PBE0-D3(BJ)": -67.9, "r²SCAN-D4": -75.0, "LC-ωPBE-D3(BJ)": -78.7, "ωB97M-V in C-PCM": -80.9}, "energy_without_thermal_terms_by_ωB97M-V_kJ_per_mol": -141.1, "centre": "Si2", "centre's_charge": 1.31, "centre's_neighbours": [{"atoms": "Si2–Ge4", "group": "GeH₄, which leaves", "length_ang": 4.299, "bond_order": 0, "charge": 0.38}, {"atoms": "Si2–O1", "group": "OH", "length_ang": 1.644, "bond_order": 0.77, "charge": -0.87, "hydrogen_bonds_accepted": 1}, {"atoms": "Si2–Ge3", "group": "GeH₃", "length_ang": 2.391, "bond_order": 0.94, "charge": 0.17}, {"atoms": "Si2–F5", "group": "F", "length_ang": 1.634, "bond_order": 0.6, "charge": -0.59, "hydrogen_bonds_accepted": 0}, {"atoms": "Si2–H11", "group": "H", "length_ang": 1.477, "bond_order": 0.89, "charge": -0.18}], "imaginary_modes_counted_as_real_per_cm": ["33i", "13i"]}], "barrier": {"at_25_C_kJ_per_mol": {"ωB97M-V": 90.5, "PBE0-D3(BJ)": 97.8, "r²SCAN-D4": 93.5, "LC-ωPBE-D3(BJ)": 110.3, "ωB97M-V in C-PCM": 117.0}, "range_over_the_methods_kJ_per_mol": 26.5, "that_range_as_percent_of_ωB97M-V's_barrier": 29, "by_ωB97M-V_it_runs": "from the separate reactants to saddle 2", "its_parts_by_ωB97M-V_kJ_per_mol": {"energy_in_a_vacuum": 132.6, "the_continuum": -111.2, "zero_point_energy": 13.8, "thermal_enthalpy": 0.0, "minus_T_times_entropy": 55.3}, "the_same_rise_by_the_structures'_B3LYP-D4_kJ_per_mol": 107.0}, "rates": [{"celsius": 25, "barrier_by_ωB97M-V_kJ_per_mol": 90.5, "log10_of_the_rate_per_second_with_1_mol_per_L_of_etchant_with_its_parts_together": {"ωB97M-V": -3.1, "PBE0-D3(BJ)": -4.3, "r²SCAN-D4": -3.6, "LC-ωPBE-D3(BJ)": -6.5, "ωB97M-V in C-PCM": -7.7}}, {"celsius": 80, "barrier_by_ωB97M-V_kJ_per_mol": 101.0, "log10_of_the_rate_per_second_with_1_mol_per_L_of_etchant_with_its_parts_together": {"ωB97M-V": -2.1, "PBE0-D3(BJ)": -3.2, "r²SCAN-D4": -2.5, "LC-ωPBE-D3(BJ)": -5.0, "ωB97M-V in C-PCM": -6.0}}], "another_path": {"mechanism": "associative: the centre takes a new group, and the bond breaks afterwards", "points": ["the reactants' complex", {"point": "saddle 3", "what": "Between the two ends of its descents, Si2–F5 forms and H20 moves from F5 to O6.", "unstable_mode_per_cm": "194i", "that_mode_mostly_changes": ["Si2–F5", "F5–H20", "O6–H20"], "free_energy_at_25_C_kJ_per_mol": {"ωB97M-V": 67.1, "PBE0-D3(BJ)": 71.8, "r²SCAN-D4": 68.7, "LC-ωPBE-D3(BJ)": 74.9, "ωB97M-V in C-PCM": 85.1}, "energy_without_thermal_terms_by_ωB97M-V_kJ_per_mol": -2.8, "centre": "Si2", "centre's_charge": 0.86, "centre's_neighbours": [{"atoms": "Si2–Ge4", "group": "GeH₃, which leaves", "length_ang": 2.456, "bond_order": 0.86, "charge": 0.08}, {"atoms": "Si2–O1", "group": "OH", "length_ang": 1.712, "bond_order": 0.67, "charge": -0.83, "hydrogen_bonds_accepted": 1, "angle_from_the_leaving_atom": 98}, {"atoms": "Si2–Ge3", "group": "GeH₃", "length_ang": 2.393, "bond_order": 0.95, "charge": 0.18, "angle_from_the_leaving_atom": 98}, {"atoms": "Si2–F5", "group": "F", "length_ang": 2.112, "bond_order": 0.2, "charge": -0.62, "hydrogen_bonds_accepted": 1, "angle_from_the_leaving_atom": 176}, {"atoms": "Si2–H11", "group": "H", "length_ang": 1.481, "bond_order": 0.89, "charge": -0.17, "angle_from_the_leaving_atom": 98}], "other_changing_bonds": [{"atoms": "F5–H20", "length_ang": 1.273, "bond_order": 0.3}, {"atoms": "O6–H20", "length_ang": 1.103, "bond_order": 0.53}]}, {"point": "intermediate 2", "what": "an adduct", "molecules": "Ge₂SiH₈OF⁻ + 2 H₃O⁺ + 2 H₂O", "free_energy_at_25_C_kJ_per_mol": {"ωB97M-V": 66.7, "PBE0-D3(BJ)": 71.5, "r²SCAN-D4": 67.9, "LC-ωPBE-D3(BJ)": 77.4, "ωB97M-V in C-PCM": 89.4}, "energy_without_thermal_terms_by_ωB97M-V_kJ_per_mol": -10.0, "centre": "Si2", "centre's_charge": 0.95, "centre's_neighbours": [{"atoms": "Si2–Ge4", "group": "GeH₃, which leaves", "length_ang": 2.51, "bond_order": 0.79, "charge": 0.02}, {"atoms": "Si2–O1", "group": "OH", "length_ang": 1.726, "bond_order": 0.64, "charge": -0.82, "hydrogen_bonds_accepted": 1, "angle_from_the_leaving_atom": 94}, {"atoms": "Si2–Ge3", "group": "GeH₃", "length_ang": 2.403, "bond_order": 0.92, "charge": 0.15, "angle_from_the_leaving_atom": 94}, {"atoms": "Si2–F5", "group": "F", "length_ang": 1.853, "bond_order": 0.33, "charge": -0.62, "hydrogen_bonds_accepted": 1, "angle_from_the_leaving_atom": 177}, {"atoms": "Si2–H11", "group": "H", "length_ang": 1.488, "bond_order": 0.87, "charge": -0.19, "angle_from_the_leaving_atom": 92}]}, {"point": "saddle 4", "what": "Between the two ends of its descents, Si2–Ge4 breaks and H20 moves from O6 to Ge4.", "unstable_mode_per_cm": "79i", "that_mode_mostly_changes": ["Si2–Ge4", "Ge4–H20"], "free_energy_at_25_C_kJ_per_mol": {"ωB97M-V": 91.5, "PBE0-D3(BJ)": 98.1, "r²SCAN-D4": 94.5, "LC-ωPBE-D3(BJ)": 109.6, "ωB97M-V in C-PCM": 125.4}, "energy_without_thermal_terms_by_ωB97M-V_kJ_per_mol": 21.6, "centre": "Si2", "centre's_charge": 1.2, "centre's_neighbours": [{"atoms": "Si2–Ge4", "group": "GeH₃, which leaves", "length_ang": 3.059, "bond_order": 0.29, "charge": -0.31}, {"atoms": "Si2–O1", "group": "OH", "length_ang": 1.692, "bond_order": 0.66, "charge": -0.83, "hydrogen_bonds_accepted": 1, "angle_from_the_leaving_atom": 88}, {"atoms": "Si2–Ge3", "group": "GeH₃", "length_ang": 2.383, "bond_order": 0.94, "charge": 0.17, "angle_from_the_leaving_atom": 84}, {"atoms": "Si2–F5", "group": "F", "length_ang": 1.662, "bond_order": 0.54, "charge": -0.62, "hydrogen_bonds_accepted": 0, "angle_from_the_leaving_atom": 172}, {"atoms": "Si2–H11", "group": "H", "length_ang": 1.476, "bond_order": 0.87, "charge": -0.17, "angle_from_the_leaving_atom": 71}], "other_changing_bonds": [{"atoms": "Ge4–H20", "length_ang": 2.426, "bond_order": 0.09}]}, "the products' complex"], "barrier_at_25_C_kJ_per_mol": {"ωB97M-V": 91.5, "PBE0-D3(BJ)": 98.1, "r²SCAN-D4": 94.5, "LC-ωPBE-D3(BJ)": 109.6, "ωB97M-V in C-PCM": 125.4}}, "net_reaction": {"about": "That bond's reaction with the neutral reagent, between separate molecules in the continuum with no explicit water, each at 1 mol/L but for water, which is pure. Against eight measured equilibria, ωB97M-V's net reactions are 28 kJ/mol (109%) too favourable for the four in which HF replaces a borate's OH, and 6 (47%) off on average for the rest. Against the NBS tables (Wagman et al., J. Phys. Chem. Ref. Data 11, Suppl. 2, 1982), ωB97M-V in SMD hydrates a lone HF 14 kJ/mol (43%) too weakly, and a water 4 kJ/mol (16%) too strongly, which by itself makes the side with HF too high.", "smiles": "F + O[SiH]([GeH3])[GeH3] >> O[SiH](F)[GeH3] + [GeH4]", "free_energy_at_25_C_kJ_per_mol": {"ωB97M-V": -129.8, "PBE0-D3(BJ)": -110.2, "r²SCAN-D4": -126.0, "LC-ωPBE-D3(BJ)": -119.5, "CCSD(T)": -124.3, "ωB97M-V in C-PCM": -130.0}, "energy_without_thermal_terms_by_ωB97M-V_kJ_per_mol": -122.3}, "other_saddles_or_held_points": {"about": "These are the structures' own B3LYP-D4 energies, with no thermal terms, above the reactants' complex. None is on the paths above.", "list": [{"between": ["the reactants' complex", "an adduct"], "is_a_saddle": true, "energy_kJ_per_mol": 53.4, "changing_bonds_ang": ["O–H 1.17", "Si–O 2.23", "F–H 1.19", "F–H 1.43", "O–H 1.04"]}, {"between": ["the products' complex", "an intermediate with the bond broken and a new group on the centre"], "is_a_saddle": true, "energy_kJ_per_mol": 65.4, "changing_bonds_ang": ["O–H 1.18", "O–H 1.44", "Ge–H 1.91", "O–H 1.06"]}, {"between": ["intermediate 2", "an intermediate with the bond broken and a new group on the centre"], "is_a_saddle": true, "energy_kJ_per_mol": 78.8, "changing_bonds_ang": ["Si–Ge 3.59"]}, {"between": ["intermediate 1", "an intermediate with the bond broken and a new group on the centre"], "is_a_saddle": false, "energy_kJ_per_mol": 83.2, "changing_bonds_ang": ["Si–Ge 3.91"]}]}, "starts_in_the_search": 9197, "series": ["Si(GeH₃)–GeH₃, with H or OH on the centre, in which what changes is the number of OH groups on the centre", "SiH(GeH₃)(OH)–GeH₃ with each etchant"], "structures_ang": {"the separate cluster": ["O -0.888 0.195 2.021", "Si 0.234 -0.151 0.826", "Ge 0.859 1.815 -0.393", "Ge -0.575 -1.838 -0.672", "H -1.759 0.521 1.744", "H 1.406 -0.667 1.578", "H 1.937 1.473 -1.443", "H 1.424 2.909 0.540", "H -0.359 2.405 -1.136", "H -1.830 -1.343 -1.421", "H -0.950 -3.135 0.079", "H 0.502 -2.183 -1.724"], "the reactants' complex": ["O -0.832 1.063 -0.400", "Si 0.222 1.516 0.838", "Ge 1.894 -0.167 1.180", "Ge -1.039 1.890 2.838", "F -0.008 -2.364 -2.220", "O 0.076 0.164 -2.628", "O -2.614 -0.752 0.488", "O 2.486 1.008 -2.689", "O -0.839 -2.730 -0.030", "H -1.552 0.429 -0.135", "H 0.864 2.765 0.356", "H 1.272 -1.429 1.819", "H 2.992 0.352 2.132", "H 2.563 -0.594 -0.145", "H -2.058 3.035 2.659", "H -0.099 2.243 4.008", "H -1.814 0.607 3.206", "H 0.068 -0.836 -2.513", "H -0.310 0.554 -1.761", "H -3.482 -0.833 0.059", "H 1.057 0.474 -2.684", "H -2.800 -0.584 1.428", "H -1.511 -2.031 0.195", "H 2.963 0.637 -1.927", "H 2.996 0.731 -3.468", "H -0.374 -2.526 -1.227", "H -0.123 -2.624 0.620"], "saddle 1": ["O 1.136 1.046 0.861", "Si -0.519 0.741 0.152", "Ge -1.817 2.419 1.240", "Ge -0.859 -1.533 0.809", "F -2.450 0.335 -1.056", "O -1.695 -0.825 -2.959", "O 1.323 0.729 3.387", "O 0.875 -1.408 -2.806", "O 2.571 -0.525 -0.645", "H 1.264 0.922 1.874", "H -0.081 1.016 -1.226", "H -2.241 3.503 0.230", "H -1.004 3.081 2.370", "H -3.083 1.782 1.842", "H 0.243 -1.964 1.801", "H -2.226 -1.681 1.504", "H -0.824 -2.483 -0.403", "H -0.710 -1.033 -2.874", "H -2.110 -0.227 -1.967", "H 2.870 -1.324 -0.179", "H -2.151 -1.681 -3.030", "H 2.075 1.183 3.800", "H 1.436 -0.209 3.612", "H 1.344 -1.132 -3.608", "H 1.829 0.495 0.371", "H 3.375 -0.144 -1.034", "H 1.428 -1.084 -2.062"], "intermediate 1": ["O 2.228 -1.493 0.936", "Si -0.210 -1.709 0.944", "Ge -0.057 0.316 2.212", "Ge 0.122 -1.858 -1.422", "F -1.901 -1.944 0.960", "O -3.261 0.053 -0.388", "O 0.458 1.739 -1.683", "O 2.726 0.908 -0.351", "O -1.694 2.043 -0.463", "H 2.496 -0.644 0.510", "H 0.206 -2.912 1.697", "H -1.463 0.811 2.614", "H 0.658 1.448 1.458", "H 0.739 0.038 3.507", "H -1.009 -1.113 -2.161", "H 1.471 -1.305 -1.909", "H 0.038 -3.346 -1.832", "H -2.889 -0.696 0.123", "H -4.075 0.305 0.078", "H -2.166 2.751 -0.936", "H 3.467 0.863 -0.977", "H 1.246 1.416 -1.177", "H 0.368 1.140 -2.441", "H 2.978 1.596 0.286", "H 2.618 -1.472 1.823", "H -0.782 1.858 -0.971", "H -2.315 1.206 -0.439"], "saddle 2": ["O 0.485 -1.091 1.120", "Si -1.192 -1.238 1.126", "Ge -2.371 -0.769 -0.890", "Ge -1.516 1.736 1.630", "F -1.185 -2.906 1.100", "O 1.849 -2.024 -0.763", "O 1.177 -0.255 -2.523", "O 2.141 1.117 1.299", "O 0.770 1.660 -0.791", "H 1.281 -1.695 0.060", "H -1.809 -1.005 2.446", "H -3.699 -0.061 -0.554", "H -1.559 0.154 -1.816", "H -2.711 -2.057 -1.687", "H -3.028 1.702 2.092", "H -0.849 1.944 3.054", "H -1.463 3.253 1.155", "H 1.614 -1.402 -1.535", "H 1.567 -2.928 -0.998", "H -0.116 1.510 -0.353", "H 3.078 0.868 1.241", "H 0.349 -0.473 -2.987", "H 1.828 -0.046 -3.215", "H 2.085 1.802 1.986", "H 0.928 -0.234 1.315", "H 1.437 1.506 -0.026", "H 0.909 0.932 -1.486"], "the products' complex": ["O -1.610 -0.124 0.044", "Si -1.875 0.286 1.614", "Ge -0.604 -1.034 3.150", "Ge 2.258 0.234 0.433", "F -3.455 0.016 1.929", "O 0.690 3.168 -1.555", "O 0.585 -0.885 -2.804", "O -0.577 -2.421 -0.792", "O -0.788 1.131 -2.085", "H 2.760 0.478 -1.002", "H -1.713 1.752 1.701", "H -0.429 -2.457 2.590", "H 0.782 -0.404 3.368", "H -1.341 -1.108 4.501", "H 1.227 1.313 0.805", "H 3.444 0.310 1.411", "H 1.605 -1.152 0.525", "H -0.204 1.943 -1.862", "H -0.181 0.365 -2.435", "H 0.263 -1.533 -2.133", "H 1.053 3.080 -0.658", "H -1.283 -1.036 -0.207", "H -1.168 0.768 -1.224", "H 0.030 -2.807 -0.139", "H -1.186 -3.136 -1.037", "H 1.523 -0.748 -2.592", "H 0.192 4.001 -1.547"], "saddle 3": ["O 1.456 0.016 0.895", "Si 1.824 0.113 -0.775", "Ge 0.230 1.183 -2.204", "Ge 3.475 1.928 -0.674", "F 0.508 -1.538 -0.811", "O -1.846 -1.713 -0.560", "O -2.524 0.746 0.281", "O -1.719 -2.619 1.970", "O -0.800 -0.151 2.050", "H 1.975 0.614 1.455", "H 2.713 -0.935 -1.328", "H -0.532 2.258 -1.390", "H 0.963 1.935 -3.339", "H -0.824 0.258 -2.850", "H 4.209 2.085 -2.035", "H 4.607 1.722 0.375", "H 2.898 3.337 -0.362", "H -2.198 -0.795 -0.386", "H -1.939 -2.189 0.311", "H -0.758 -1.608 -0.699", "H 0.114 -0.124 1.565", "H -3.430 0.951 0.566", "H -2.231 1.501 -0.259", "H -2.507 -2.804 2.508", "H -1.104 -3.352 2.139", "H -1.468 0.295 1.439", "H -1.094 -1.113 2.120"], "intermediate 2": ["O 1.459 -0.014 0.916", "Si 1.743 -0.034 -0.787", "Ge 0.251 1.154 -2.248", "Ge 3.421 1.832 -0.719", "F 0.573 -1.471 -0.778", "O -1.890 -1.648 -0.493", "O -2.479 0.781 0.319", "O -1.754 -2.592 1.959", "O -0.754 -0.132 2.112", "H 1.986 0.633 1.409", "H 2.745 -0.981 -1.347", "H 1.033 1.869 -3.375", "H -0.859 0.308 -2.919", "H -0.467 2.274 -1.451", "H 4.182 1.937 -2.077", "H 4.570 1.693 0.332", "H 2.897 3.284 -0.481", "H -2.215 -0.711 -0.305", "H -1.951 -2.130 0.391", "H -0.882 -1.562 -0.668", "H 0.164 -0.123 1.609", "H -3.386 1.002 0.589", "H -2.175 1.517 -0.240", "H -2.559 -2.774 2.472", "H -1.170 -3.357 2.097", "H -1.415 0.329 1.510", "H -1.068 -1.084 2.174"], "saddle 4": ["O 1.459 -0.280 0.691", "Si 1.714 -0.889 -0.867", "Ge -0.155 -1.592 -2.168", "Ge 1.005 1.891 -1.931", "F 2.322 -2.344 -0.342", "O -1.465 1.267 0.283", "O -0.272 2.185 2.308", "O -2.220 -1.136 1.069", "O -0.017 -1.470 2.355", "H 1.198 0.655 0.729", "H 2.898 -0.314 -1.536", "H -0.318 -3.134 -2.152", "H -1.470 -0.972 -1.667", "H 0.059 -1.154 -3.630", "H 2.167 2.853 -1.446", "H -0.077 3.007 -2.255", "H 1.516 1.644 -3.406", "H -0.961 1.647 1.117", "H -1.780 0.337 0.516", "H -0.790 1.201 -0.451", "H -0.932 -1.430 1.899", "H 0.378 2.867 2.067", "H 0.239 1.496 2.765", "H -3.051 -1.160 1.573", "H -2.335 -1.755 0.326", "H 0.237 -2.407 2.455", "H 0.650 -1.012 1.699"]}, "run_times": ["search by a learned potential (OrbMol-v2) plus a model of solvation (27 atoms): 663 s on 32 vCPUs (Intel Xeon).", "convergence of saddles, with the descents to their ends, by B3LYP-D4 in C-PCM water, in PySCF, 10 runs (27 atoms): 71 to 2,042 s each on 8 vCPUs (AMD EPYC, Intel Xeon).", "relaxation of the lowest candidates by B3LYP-D4 in C-PCM water, in PySCF, 6 runs (27 atoms): 161 to 839 s each on 8 vCPUs (AMD EPYC, Intel Xeon).", "vibrations by B3LYP-D4 in C-PCM water, in PySCF, 8 runs (27 atoms): 895 to 1,549 s each on 16 vCPUs (AMD EPYC, Intel Xeon).", "def2-TZVPD single points in PySCF, in four functionals in SMD water, and in ωB97M-V also in C-PCM and a vacuum, 16 runs (2 to 27 atoms): 11 to 1,466 s each on 4 vCPUs (AMD EPYC, Intel Xeon).", "search by a learned potential (OrbMol-v2) plus a model of solvation, 2 runs (12 to 15 atoms): 19 to 392 s each on 16 vCPUs (AMD EPYC).", "relaxation of the lowest candidates by B3LYP-D4 in C-PCM water, in PySCF, 5 runs (2 to 15 atoms): 12 to 165 s each on 4 vCPUs (AMD EPYC, Intel Xeon).", "vibrations by B3LYP-D4 in C-PCM water, in PySCF, 5 runs (2 to 15 atoms): 7 to 311 s each on 4 vCPUs (AMD EPYC).", "search by a learned potential (OrbMol-v2) plus a model of solvation, 3 runs (2 to 9 atoms): 11 to 191 s each on 4 vCPUs (AMD EPYC)."]}